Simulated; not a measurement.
{"formula": "Ag2CdSiTe4", "space_group": "I-42m", "property": "point defect", "of": {"defect": "Co on Cd's site"}, "method": {"name": "DD-RSH-CAM supercell at one k-point, with the atoms held where r²SCAN+rVV10 left them after a search in PBEsol, and corrected for its size", "program": "VASP 6.6.1, with our DFT code for the band gap and the permittivities, and pydefect 0.10.1 for the correction", "known_error": "Only four levels of V to Ni in semiconductors were checked, which were 0.5 eV from measured ones on average and up to 1.2."}, "notes": ["Charges from +3 to −3 were calculated, in a supercell of 48 atoms whose images lie 11.7 Å apart. There, at one mean-value k-point, away from Γ, VASP relaxed 35 defect structures with PBEsol, and then, with r²SCAN+rVV10, the best at each charge that the defect held. A relaxation stops, often at its first step in the second functional, once it is predicted to gain under 4 meV more in the first or 8 meV in the second, and that gain is counted. One that runs out of steps may have up to 50 meV left. The size correction (after Kumagai and Oba) uses a static permittivity of 11.0 to 12.1 by axis.", "Where Co has a partly filled d or f shell, its levels are less sure, since its structures and spins are r²SCAN's, and a hybrid too can misplace such a shell.", "The remaining notes are on the crystal's structure and ground state.", "r²SCAN+rVV10 puts Cu's and Ag's filled d levels too high, so such a compound's gap is typically 0.6 to 1.1 eV too narrow, and can close.", "With spin–orbit coupling a gap in r²SCAN+rVV10 is usually too narrow, so it needn't be nearer the real one than the gap without."], "caution": "Some of these results are doubtful; see the notes after them.", "values": {"host_band_gap_eV": 1.32, "stable_charges": [0], "transition_levels": []}, "structure": {"cell": {"a": 6.269, "c": 12.613}, "sites": [["Ag", "4d", 0, 0.5, 0.25], ["Cd", "2a", 0, 0, 0], ["Si", "2b", 0, 0, 0.5], ["Te", "8i", 0.2276, 0.2276, 0.3785]], "relaxed_in": "r²SCAN+rVV10", "starting_structure": "a calculated one, made by putting other elements into a structure from the Materials Project or the Crystallography Open Database and relaxing it with the learned potential PET-OMat"}, "ground_state": {"method": "r²SCAN+rVV10", "program": "our DFT code", "energy_above_hull_meV_per_atom": 13, "magnetic_order": "none"}, "notes_on_the_results": {"notes": ["VASP then ran DD-RSH-CAM on three of the defect's structures and on the perfect cell, with the atoms held. Those are the states that were stable in r²SCAN or might become so, and the hybrid hasn't tested any other charge. The valence-band top is the perfect cell's highest level, moved by r²SCAN's step from its k-point to the true top, and the gap of 1.3 eV is DD-RSH-CAM's by our DFT code. These values leave out spin–orbit coupling, which narrows the ground state's gap by 0.19 eV. DD-RSH-CAM's share of exact exchange falls from 100% at short range to 11% at long range, which is the inverse of the crystal's electronic permittivity, and is half way between at 0.4 Å.", "The defect is neutral at every Fermi level, with no level found in the gap. No positive state was found to be stable in the gap (though the crossing (+1/0) lies only 0.24 eV inside the valence band). No negative state was found to be stable in the gap.", "Counting from the valence-band top, the study from r²SCAN+rVV10's energies, in HSE06's gap of 1.1 eV, has (+1/0) at 0.00 eV; (0/−1) at 0.88 eV. That puts (+1/0) 1.11 eV and (0/−1) 0.23 eV below HSE06's conduction-band bottom.", "At a charge of 0, with three unpaired electrons and 98% of the atoms' spin on one Co, it has 4 Te at 2.63 Å, where Cd had 4 Te at 2.86 Å.", "At a charge of +1, DD-RSH-CAM leaves a force of 1.0 eV/Å, net of any in the perfect cell, on an atom of a localised state that misses being stable by 0.24 eV, so that state might gain up to some tenths of an eV by relaxing.", "Places off the site weren't searched at a charge of +1, and so small an ion may lie lower at one. Only the nearest neighbours are listed, so longer bonds may be left out."]}, "run_times": {"this_property": ["Our DFT code, r²SCAN DFPT permittivity and Born charges with their ground state (8 atoms, 147 k-points, further k-points of its own for the field's response): 47 s on 16 vCPUs (AMD EPYC).", "Our DFT code, RPA@r²SCAN dielectric matrix at one q-point with its ground state (8 atoms, 4 k-points, 1,034 empty bands, 150 eV screening cutoff): 24 s on 16 vCPUs (AMD EPYC).", "Our DFT code, DD-RSH-CAM single point (8 atoms, 75 k-points): 57 s on 16 vCPUs (AMD EPYC).", "Our DFT code, DD-RSH-CAM's screened stand-in single point with band energies (8 atoms, 75 k-points, bands at 2 k-points): 97 s on 16 vCPUs (AMD EPYC).", "Our DFT code, r²SCAN single point, 2 runs (8 atoms): 8 s (36 k-points) and 8 s (147 k-points) on 4 vCPUs (AMD EPYC).", "Our DFT code, r²SCAN single point with band energies, 5 runs (8 atoms): from 7 s (5×5×5 k-mesh, bands at 11 k-points) to 16 s (5×5×5 k-mesh, bands at 61 k-points) on 4 vCPUs, summing to 55 s.", "Our DFT code, HSE06 single point with band energies (8 atoms, 75 k-points, bands at 2 k-points): 79 s on 16 vCPUs (AMD EPYC).", "Our DFT code, HSE06 single point (8 atoms, 75 k-points): 25 s on 16 vCPUs (Intel Xeon 6975P-C).", "Our DFT code, r²SCAN DFPT Γ-point phonons, permittivity and Born charges with their ground state (8 atoms, 147 k-points, further k-points of its own for the field's response): 4.5 min on 4 vCPUs (Intel Xeon 6975P-C).", "pydefect, finite-size charge corrections, 39 runs: 2 to 3 s each on 4 vCPUs, summing to 98 s.", "Its runs, timed or not, include those on the perfect crystal, and the semilocal search for the defect's structures."]}}